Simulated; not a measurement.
{"what": "the O 1s, C 1s and Al 2p XPS lines at a defect", "defect": "a vacancy of Ti", "place": "in the electrode's outer plane at interface 1", "stack": "amorphous HfO₂ between Ti₃AlC(001) electrodes", "series": ["XPS lines: The electrode's outermost Ti site at interface 1, in a stack of amorphous HfO₂ between Ti₃AlC(001) electrodes, by what takes it"], "model": "The clean cell has 285 atoms and an area of 139 Å², with sides of 11.8 and 11.8 Å. It repeats the electrode and the oxide with no vacuum, so it's a shorted capacitor with two interfaces, whose outer planes of metal are 18.5 Å apart. The electrode is 5 atomic planes of cubic antiperovskite Ti₃AlC(001), ending in its planes of Ti and Al, as a stand-in for TiAlC. It has r²SCAN's lattice. The oxide has its exact formula, with no further oxygen for the electrode. So thin a glass lies partly in layers along the electrodes. The learned potential PET-MAD melted the oxide and cooled it over 19 ps to its bulk's density, with springs that kept the electrode whole and the layers from mixing. r²SCAN took the lowest of 3 such stacks, tried 14 local disturbances on it (none of the last round lowered it by over 0.06 eV), and relaxed its atoms and period. It is one model, and a real interface has many structures. A barrier comes from a straight line through the oxide's inner potentials, extended towards the metal, though in a glass they can bend. ", "method": "XPS binding energies by ΔSCF in VASP 6.6.1, with plane waves to 420 eV and PAW potentials, in the meta-GGA r²SCAN, the meta-GGA LAK and the GGA PBEsol, each self-consistent. A binding energy is the total energy with one core electron taken from one atom, less the ground state's, with the atoms held. The valence electrons relax about the hole. The hole is spherical and has no spin, and the other core electrons are frozen, so there are no multiplets, spin–orbit splittings, satellites or widths. The structures were relaxed beforehand in our DFT code's r²SCAN. The runs have the one k-point (¼, ¼, 0), 0.2 eV of Gaussian smearing and no spin. The electron goes to the Fermi level, so the cell stays neutral. The hole's periodic images are removed by this study's own model of a Gaussian charge between grounded plates, with the oxide's calculated optical permittivity. The metal's electrons screen the hole, partly on its own atom, whose gain is counted in the bands within about 1 eV of the Fermi level. Holes are made only in the metal and within about 5.5 Å of it, since in so small a cell a further one and its images can pull the oxide's conduction band down to the Fermi level. The defect has the lowest form that a search found near its site, from starts that were built by rule or proposed by learned potentials. It's named as it was built, and its bonds show what it became. Only a few of the added and near atoms have a hole. Most near ones were picked for a bond to an added atom or for the largest change of their potential in our DFT code, so they aren't typical. The Fermi level sets its charge. Its own images are removed by that model too, with the static permittivity and a charge that is fitted to the far atoms' levels. The PAW files are Al_GW, C, Hf_sv_GW, O and Ti_sv. Where mixing didn't settle, a run went on by direct minimisation, and any error from FEXCP is that first try's.", "known_errors": "Against measurements, this study's HSE06 values (r²SCAN's at metals) were off on average by 0.32 eV (28.4%) in 55 shifts of atoms at interfaces or defects (with the right sign in 50 of the 51 of 0.3 eV or more), 0.33 eV (12.1%) in 16 shifts between layers (with the right sign in 16 of the 16 of 0.3 eV or more) and 0.42 eV (42% of a typical shift of 1 eV) in 38 lines counted from another element's or from a metal's Fermi level. Our marks are 25% with nine right signs in ten for each of the first two groups, and 0.5 eV for the third. By those, the first misses. Without GeO₂'s values, whose miss led us to change Ge's PAW file, the first group was 0.29 eV (26.6%) off, and the first misses. 49 more measured values have no calculated one. A measured peak's assignment to a bonding is itself often inferred, and some were measured on another shell, as Ga's and Ge's 3d. Of the shifts in the first two groups, O's 12 were 0.50 eV (32.1%) off. As a test of the frozen core, HSE06's shifts between gas molecules were set against all-electron ΔSCF in PySCF: O 1s was, on average over 15 shifts, 0.02 eV (1%) off; C 1s was, on average over 6 shifts, 0.09 eV (2%) off, mostly too large; Al 2p was, on average over 2 shifts, 0.15 eV (12%) off. The oxide's binding energies include this model's interface dipole, and are probably too high: against 18 measurements, such stacks' barriers for electrons in our DFT code's HSE06 were 0.8 eV off on average (25%) with oxidised interfaces and 1.3 eV (42%) with stoichiometric ones, mostly too low. In r²SCAN, in two stacks on Ru, a 4 × 4 mesh of k-points lowered the metal's line by 0.12 to 0.13 eV, which can be most of a metal atom's shift, and six of the oxide's by up to 0.06 eV (6% of a shift of 1 eV). In four stacks, twice the area moved eight of the oxide's lines by −0.07 to +0.12 eV. It raised most those whose hole draws part of an electron into the oxide, as happens where the barrier is low. ", "notes": ["With spin, our DFT code's r²SCAN gives some of the clean stack's atoms moments of up to 0.6 μB, which these runs lack."], "conventions": "A shift is positive where the binding energy is higher, and counts from a layer's mean line in the clean stack: O 1s from that of the amorphous HfO₂ and C 1s and Al 2p from that of the electrode. A mean line is that of the layer's regular inner atoms, with their mean initial state and the mean screening of up to three of them. In the oxide they are those 3 to 5.5 Å from the metal, which screens them more than it would a thick film, and so unevenly that this zero is uncertain by a few tenths of an eV. A shift's initial-state part is that of the core's Kohn–Sham level in the ground state, and its final-state part is the rest, which comes from how the hole is screened. Each binding energy is calculated as a difference from the same line in a gas, and put on an absolute scale by the measured O 1s at 539.9 eV in H₂O (as given in Huang, J. Chem. Theory Comput., 20, 7990, 2024), C 1s at 290.91 eV in CH₄ (as given in Huang, J. Chem. Theory Comput., 20, 7990, 2024) and Al 2p at 79.33 eV in Al(C₅H₇O₂)₃ (as given in Schaaf, Lawrence Berkeley Laboratory preprint LBL-4176, 1975, on an old scale that is probably about 0.2 eV low). A shift uses no measured value. Bader charges are our DFT code's, in r²SCAN, without the hole. Atoms keep their numbers in the clean stack. A depth counts from the plane that divides two layers, which an interface's own atoms can lie on either side of. Added atoms follow the last. A change is an atom's binding energy with the defect, less its own in the clean stack. Places in Å count from the defect's centre, with z across the layers.", "mean_lines_of_the_clean_stack": [{"line": "Al 2p", "layer": "electrode", "inner_atoms": 8, "of_which_a_hole_counts_in_the_mean": 1, "shift_eV": "the zero", "Al 2p binding energy from the Fermi level, eV": {"r²SCAN": 72.15, "LAK": 72.19, "PBEsol": 72.46}, "standard_deviation_of_their_initial_state_shifts_in_PBEsol_eV": 0.05}, {"line": "C 1s", "layer": "electrode", "inner_atoms": 16, "of_which_a_hole_counts_in_the_mean": 1, "shift_eV": "the zero", "C 1s binding energy from the Fermi level, eV": {"r²SCAN": 282.1, "LAK": 282.11, "PBEsol": 282.45}, "standard_deviation_of_their_initial_state_shifts_in_PBEsol_eV": 0.03}, {"line": "O 1s", "layer": "amorphous HfO₂", "inner_atoms": 40, "of_which_a_hole_counts_in_the_mean": 3, "shift_eV": "the zero", "O 1s binding energy from the Fermi level, eV": {"r²SCAN": 531.42, "LAK": 531.39, "PBEsol": 531.46}, "standard_deviation_of_their_initial_state_shifts_in_PBEsol_eV": 0.31, "part of the line that is screening by the other layers, in the continuum model, eV": -0.3}], "the_same_atoms_in_the_clean_stack": [{"atom": "O185", "place": "2.1 Å into the amorphous HfO₂ from the electrode's outer plane at interface 1", "bonds_angstrom": {"Ti84": 1.998, "Hf154": 2.08, "Hf228": 2.084}, "bond_angles_degrees": [112, 117, 129], "bader_charge": -1.39, "O 1s shift, eV": {"r²SCAN": -0.17, "LAK": -0.15, "PBEsol": -0.19}, "parts_of_PBEsol's_shift_eV": {"initial_state": 0.14, "final_state": -0.33}, "O 1s binding energy from the Fermi level, eV": {"r²SCAN": 531.26, "LAK": 531.24, "PBEsol": 531.28}, "its_gain_of_electrons_with_the_hole_in_r²SCAN": 0.0}, {"atom": "C64", "place": "2.0 Å into the electrode from the electrode's outer plane at interface 1", "bonds_angstrom": {"Ti72": 2.06, "Ti63": 2.073, "Ti44": 2.081, "Ti84": 2.091, "Ti65": 2.096, "Ti62": 2.107}, "bader_charge": -2.35, "C 1s shift, eV": {"r²SCAN": -0.02, "LAK": -0.01, "PBEsol": -0.02}, "parts_of_PBEsol's_shift_eV": {"initial_state": -0.04, "final_state": 0.02}, "C 1s binding energy from the Fermi level, eV": {"r²SCAN": 282.08, "LAK": 282.1, "PBEsol": 282.43}}, {"atom": "Al91", "place": "in the electrode's outer plane at interface 1", "bonds_angstrom": {"O140": 1.962, "Ti65": 2.742, "Ti74": 2.795, "Ti75": 2.841, "Ti92": 2.91, "Ti84": 3.003, "Ti72": 3.042, "Ti90": 3.056}, "bader_charge": -0.45, "Al 2p shift, eV": {"r²SCAN": 0.5, "LAK": 0.46, "PBEsol": 0.48}, "parts_of_PBEsol's_shift_eV": {"initial_state": 0.49, "final_state": -0.01}, "Al 2p binding energy from the Fermi level, eV": {"r²SCAN": 72.65, "LAK": 72.65, "PBEsol": 72.94}}], "with_the_defect": [{"place": "in the electrode's outer plane at interface 1", "new_bonds_angstrom": {"Hf116–O159": 2.16}, "broken_bonds_angstrom": {"O159–Hf228": 2.89}, "atoms_with_a_hole": [{"atom": "O185", "which": "2.2 Å from the defect's centre", "place": "2.3 Å into the amorphous HfO₂ from the electrode's outer plane at interface 1", "bonds_angstrom": {"Hf228": 1.906, "Hf154": 1.989}, "bond_angles_degrees": [122], "bader_charge": -1.27, "O 1s shift, eV": {"r²SCAN": -0.58, "LAK": -0.54, "PBEsol": -0.58}, "parts_of_PBEsol's_shift_eV": {"initial_state": -0.48, "final_state": -0.1}, "O 1s binding energy from the Fermi level, eV": {"r²SCAN": 530.84, "LAK": 530.86, "PBEsol": 530.88}, "its_gain_of_electrons_with_the_hole_in_r²SCAN": 0.0, "change_eV": {"r²SCAN": -0.41, "LAK": -0.38, "PBEsol": -0.39}, "parts_of_PBEsol's_change_eV": {"initial_state": -0.62, "final_state": 0.23}}, {"atom": "C64", "which": "2.1 Å from the defect's centre", "place": "1.9 Å into the electrode from the electrode's outer plane at interface 1", "bonds_angstrom": {"Ti63": 2.039, "Ti72": 2.047, "Ti65": 2.083, "Ti62": 2.086, "Ti44": 2.099}, "bader_charge": -2.08, "C 1s shift, eV": {"r²SCAN": -0.36, "LAK": -0.42, "PBEsol": -0.35}, "parts_of_PBEsol's_shift_eV": {"initial_state": -0.21, "final_state": -0.14}, "C 1s binding energy from the Fermi level, eV": {"r²SCAN": 281.74, "LAK": 281.7, "PBEsol": 282.1}, "change_eV": {"r²SCAN": -0.34, "LAK": -0.4, "PBEsol": -0.33}, "parts_of_PBEsol's_change_eV": {"initial_state": -0.18, "final_state": -0.15}}, {"atom": "Al91", "which": "3.1 Å from the defect's centre", "place": "in the electrode's outer plane at interface 1", "bonds_angstrom": {"O140": 1.927, "Ti74": 2.742, "Ti65": 2.748, "Ti75": 2.811, "Ti86": 2.84, "Ti92": 2.88, "Ti72": 2.983, "Ti90": 3.099}, "bader_charge": -0.29, "Al 2p shift, eV": {"r²SCAN": 0.31, "LAK": 0.25, "PBEsol": 0.32}, "parts_of_PBEsol's_shift_eV": {"initial_state": 0.39, "final_state": -0.07}, "Al 2p binding energy from the Fermi level, eV": {"r²SCAN": 72.47, "LAK": 72.44, "PBEsol": 72.77}, "change_eV": {"r²SCAN": -0.18, "LAK": -0.21, "PBEsol": -0.16}, "parts_of_PBEsol's_change_eV": {"initial_state": -0.1, "final_state": -0.06}}], "near_atoms_angstrom": {"C64": [0.04, -0.26, -2.07], "O185": [-0.29, 0.12, 2.16], "Al89": [0.07, 2.74, -0.27], "Ti72": [-1.42, 1.18, -2.04], "Ti62": [1.52, 1.21, -2.08], "Ti63": [1.48, -1.69, -1.92], "Al83": [2.96, -0.17, -0.02], "Ti65": [-1.46, -1.7, -1.97], "Al91": [-3.02, -0.42, -0.1], "Al85": [-0.07, -3.13, -0.06], "Hf154": [-1.47, -1.36, 2.74], "O237": [-0.72, -2.95, 1.63], "Hf228": [1.18, 0.72, 3.21], "O152": [3.11, 0.32, 1.85], "Ti90": [-2.56, 2.64, 0.05], "O140": [-3.3, -1.26, 1.61], "Ti82": [2.81, 2.79, -0.04]}, "PBEsol's initial-state changes of the near atoms' lines, with no hole, eV": {"C64 1s": -0.18, "O185 1s": -0.62, "Al89 2p": 0.02, "Ti72 2p": -0.02, "Ti62 2p": -0.06, "Ti63 2p": -0.09, "Al83 2p": 0.05, "Ti65 2p": -0.14, "Al91 2p": -0.1, "Al85 2p": -0.07, "Hf154 4f": -0.27, "O237 1s": 0.0, "Hf228 4f": -0.28, "O152 1s": 0.09, "Ti90 2p": 0.02, "O140 1s": -0.03, "Ti82 2p": 0.01}}], "agreement_of_the_functionals_on_the_changes": {"margin": 0.1, "all methods": {"on_each_atom's_sign": {"agree": 3, "disagree": 0}, "on_each_pair's_order": {"agree": 2, "disagree": 0, "too_close_to_tell": 1}}, "LAK against r²SCAN": {"on_each_atom's_sign": {"agree": 3, "disagree": 0}, "on_each_pair's_order": {"agree": 2, "disagree": 0, "too_close_to_tell": 1}, "mean_difference": -0.02, "mean_absolute_difference_as_percent_of_the_mean_size": 12.9, "mean_absolute_difference_in_changes_between_atoms_as_percent_of_their_mean_size": 39.1}, "PBEsol against r²SCAN": {"on_each_atom's_sign": {"agree": 3, "disagree": 0}, "on_each_pair's_order": {"agree": 2, "disagree": 0, "too_close_to_tell": 1}, "mean_difference": 0.0167, "mean_absolute_difference_as_percent_of_the_mean_size": 5.4, "mean_absolute_difference_in_changes_between_atoms_as_percent_of_their_mean_size": 4.3}}, "median minutes for one hole on 32 CPUs, with each functional starting from the last one's orbitals": {"PBEsol": 20.8, "r²SCAN": 11.8, "LAK": 12.1}, "run_times": ["single points of the ground state in VASP, in PBEsol, then r²SCAN, then LAK, 2 runs (284 to 285 atoms): 2,479 to 4,732 s each on 32 vCPUs (AMD EPYC).", "single points with a core hole in VASP, in PBEsol, then r²SCAN, then LAK, 11 runs (284 to 285 atoms): 1,966 to 3,762 s each on 32 vCPUs (AMD EPYC, Intel Xeon)."]}